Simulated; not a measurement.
{"formula": "Ba2MgIn2Bi4", "space_group": "C2/m", "property": "electric field gradients and quadrupole couplings", "method": {"name": "r²SCAN+rVV10", "program": "dft", "known_error": "In our tests on 74 crystals, 83 quadrupole couplings of various elements lay typically 10% from the measured ones, and within 25% four times in five, though small ones can be far off."}, "notes": ["The gradients are for atoms at rest. Vzz is the tensor's principal value of largest size. A coupling is the size of eQVzz/h, for the isotope's tabulated quadrupole moment Q (Stone, IAEA, INDC(NDS)-0833, 2021, and for Bi arXiv:2503.19488). A site's number counts its element's sites in the structure's order. The gradients are calculated with harder PAW data than usual, which can change the gradients at elements other than Bi by about a tenth.", "Spin–orbit coupling is left out, which can move the gradients at and beside In and Bi. In our tests it moved some heavy elements' by next to nothing, and Bi's in Bi₂Se₃ by over half."], "caution": "Some of these results are doubtful; see the notes after them.", "values": {"sites": {"Ba": {"Vzz_1e21_V_per_m2": 1.57, "asymmetry": 0.69, "isotope": "137Ba", "quadrupole_coupling_size_MHz": 8.99, "highest_NQR_line_MHz": 4.84}, "Mg": {"Vzz_1e21_V_per_m2": 0.51, "asymmetry": 0.59, "isotope": "25Mg", "quadrupole_coupling_size_MHz": 2.47, "highest_NQR_line_MHz": 0.7}, "In": {"Vzz_1e21_V_per_m2": 8.89, "asymmetry": 0.78, "isotope": "115In", "quadrupole_coupling_size_MHz": 166, "highest_NQR_line_MHz": 26.2}, "Bi1": {"Vzz_1e21_V_per_m2": 36.5, "asymmetry": 0.64, "Vzz_axis": "along b", "isotope": "209Bi", "quadrupole_coupling_size_MHz": 372, "highest_NQR_line_MHz": 59.9}, "Bi2": {"Vzz_1e21_V_per_m2": -40.3, "asymmetry": 0.72, "Vzz_axis": "along b", "isotope": "209Bi", "quadrupole_coupling_size_MHz": 412, "highest_NQR_line_MHz": 65.6}}}, "structure": {"cell": {"a": 17.129, "b": 5.218, "c": 7.186, "beta": 110.75}, "sites": [["Ba", "4i", 0.1325, 0, 0.6167], ["Mg", "2a", 0, 0, 0], ["In", "4i", 0.3356, 0, 0.0021], ["Bi", "4i", 0.2014, 0, 0.2081], ["Bi", "4i", 0.4886, 0, 0.7321]], "relaxed_in": "r²SCAN+rVV10", "starting_structure": "a calculated one from the Alexandria database"}, "ground_state": {"method": "r²SCAN+rVV10", "program": "dft", "energy_above_hull_meV_per_atom": 45, "magnetic_order": "none"}, "notes_on_the_results": {"notes": ["By Löwdin's projections, Bi1's p orbital along the axis of Vzz holds 1.05 electrons, and the two across it 1.28 each on average; Bi2's p orbital along the axis of Vzz holds 1.43 electrons, and the two across it 1.13 each on average. These counts move charge from anions to cations, so they compare only between sites with like neighbours, and to about 0.03 electron. In our tests such counts followed large changes of a gradient, but not always those of about 10%.", "At Ba, Mg and In, a coarser mesh of k-points may change the gradient by up to a quarter, or by 0.04 × 10²¹ V/m² where it is small."]}, "run_times": {"this_property": ["r²SCAN+rVV10 single point with electric field gradients, 2 runs (9 atoms, 800 eV cutoff): 74 s (648 k-points) and 2.9 min (1,500 k-points) on 16 vCPUs (AMD EPYC).", "r²SCAN+rVV10 single point (9 atoms, 320 k-points): 19 s on 16 vCPUs (AMD EPYC).", "Together these used 71 vCPU-minutes."]}}